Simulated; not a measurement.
{"series": "I_S in monolayer MoS₂", "what_changes": "the biaxial strain", "about": "These values are gathered from the members' own records, and the series may have further members that aren't given here. A pair of members is compared in the methods that have both. The methods disagree on it if two put it in opposite orders, each by more than any stated margin, and it's otherwise too close to tell if one is within that margin. Signs are counted likewise. A percentage is null where the mean size is within the margin. Agreement between methods doesn't show that they're right.", "quantities": [{"quantity": "the neutral defect's formation energy, with every element from its own phase, in eV", "methods_and_checks": ["Plane-wave DFT, of single defects or pairs in free-standing monolayers, in cells of 72 to 252 sites at Γ, with no spin–orbit coupling. Each charge's lowest shape and spin was searched for, and charged cells are corrected to a lone defect. HSE06, r²SCAN+rVV10 and rev-vdW-DF2 are relaxed on their own lattices. The screened hybrid, whose exact exchange follows the sheet's screening, is a single point on HSE06's structure. X_Y is X on a site of Y, v a vacancy, ad an adatom and i an interstitial. The levels missed their lab check, by about 15% of the gap against 12 that were measured on substrates, and ordered those no better than chance. HSE06's type of doping was right in 24 of 26 cases. No formation energy was checked against a measurement."], "members": [{"member": "-2%", "HSE06": 2.52, "r²SCAN+rVV10": 2.52, "rev-vdW-DF2": 2.49}, {"member": "0%", "HSE06": 2.33, "r²SCAN+rVV10": 2.35, "rev-vdW-DF2": 2.36}, {"member": "+2%", "HSE06": 2.1, "r²SCAN+rVV10": 2.12, "rev-vdW-DF2": 2.15}, {"member": "+4%", "note": "The defect overlaps its images, so this value depends on the cell's size. In r²SCAN+rVV10 it moves by +0.15 eV from Γ to the zone's boundary. In r²SCAN+rVV10 and rev-vdW-DF2 a carrier spreads over the cell, unlike in HSE06.", "HSE06": 1.76, "r²SCAN+rVV10": 1.75, "rev-vdW-DF2": 1.8}], "agreement": {"margin": 0.1, "all methods": {"on_each_member's_sign": {"agree": 4, "disagree": 0}, "on_each_pair's_order": {"agree": 6, "disagree": 0}}, "r²SCAN+rVV10 against HSE06": {"on_each_member's_sign": {"agree": 4, "disagree": 0}, "on_each_pair's_order": {"agree": 6, "disagree": 0}, "mean_difference": 0.0075, "mean_absolute_difference_as_percent_of_the_mean_size": 0.6, "mean_absolute_difference_in_changes_between_members_as_percent_of_their_mean_size": 4.4}, "rev-vdW-DF2 against HSE06": {"on_each_member's_sign": {"agree": 4, "disagree": 0}, "on_each_pair's_order": {"agree": 6, "disagree": 0}, "mean_difference": 0.0225, "mean_absolute_difference_as_percent_of_the_mean_size": 1.7, "mean_absolute_difference_in_changes_between_members_as_percent_of_their_mean_size": 10.0}}}, {"quantity": "the (+1/0) level, in eV above the middle of each method's own gap", "methods_and_checks": ["Plane-wave DFT, of single defects or pairs in free-standing monolayers, in cells of 72 to 252 sites at Γ, with no spin–orbit coupling. Each charge's lowest shape and spin was searched for, and charged cells are corrected to a lone defect. HSE06, r²SCAN+rVV10 and rev-vdW-DF2 are relaxed on their own lattices. The screened hybrid, whose exact exchange follows the sheet's screening, is a single point on HSE06's structure. X_Y is X on a site of Y, v a vacancy, ad an adatom and i an interstitial. The levels missed their lab check, by about 15% of the gap against 12 that were measured on substrates, and ordered those no better than chance. HSE06's type of doping was right in 24 of 26 cases. No formation energy was checked against a measurement."], "members": [{"member": "-2%", "note": "HSE06's gap is 2.50 eV.", "HSE06": 0.06, "screened hybrid": 0.05, "r²SCAN+rVV10": 0.07, "rev-vdW-DF2": 0.1}, {"member": "0%", "note": "HSE06's gap is 2.22 eV.", "HSE06": 0.21, "screened hybrid": 0.2, "r²SCAN+rVV10": 0.19, "rev-vdW-DF2": 0.2}, {"member": "+2%", "note": "HSE06's gap is 1.75 eV.", "HSE06": 0.22, "screened hybrid": 0.21, "r²SCAN+rVV10": 0.16, "rev-vdW-DF2": 0.21}, {"member": "+4%", "note": "HSE06's gap is 1.29 eV. The defect overlaps its images, so this value depends on the cell's size. In r²SCAN+rVV10 it moves by +0.15 eV from Γ to the zone's boundary. In r²SCAN+rVV10, rev-vdW-DF2 and r²SCAN+rVV10 with spin–orbit coupling a carrier spreads over the cell, unlike in HSE06.", "HSE06": 0.12, "screened hybrid": 0.14, "r²SCAN+rVV10": 0.02, "rev-vdW-DF2": 0.06}], "agreement": {"margin": 0.1, "all methods": {"on_each_member's_sign": {"agree": 2, "disagree": 0, "too_close_to_tell": 2}, "on_each_pair's_order": {"agree": 0, "disagree": 0, "too_close_to_tell": 6}}, "screened hybrid against HSE06": {"on_each_member's_sign": {"agree": 3, "disagree": 0, "too_close_to_tell": 1}, "on_each_pair's_order": {"agree": 2, "disagree": 0, "too_close_to_tell": 4}, "mean_difference": -0.0025, "mean_absolute_difference_as_percent_of_the_mean_size": 8.2, "mean_absolute_difference_in_changes_between_members_as_percent_of_their_mean_size": null}, "r²SCAN+rVV10 against HSE06": {"on_each_member's_sign": {"agree": 2, "disagree": 0, "too_close_to_tell": 2}, "on_each_pair's_order": {"agree": 1, "disagree": 0, "too_close_to_tell": 5}, "mean_difference": -0.0425, "mean_absolute_difference_as_percent_of_the_mean_size": 31.1, "mean_absolute_difference_in_changes_between_members_as_percent_of_their_mean_size": null}, "rev-vdW-DF2 against HSE06": {"on_each_member's_sign": {"agree": 2, "disagree": 0, "too_close_to_tell": 2}, "on_each_pair's_order": {"agree": 1, "disagree": 0, "too_close_to_tell": 5}, "mean_difference": -0.01, "mean_absolute_difference_as_percent_of_the_mean_size": 19.7, "mean_absolute_difference_in_changes_between_members_as_percent_of_their_mean_size": null}}}, {"quantity": "the (0/-1) level, in eV above the middle of each method's own gap", "methods_and_checks": ["Plane-wave DFT, of single defects or pairs in free-standing monolayers, in cells of 72 to 252 sites at Γ, with no spin–orbit coupling. Each charge's lowest shape and spin was searched for, and charged cells are corrected to a lone defect. HSE06, r²SCAN+rVV10 and rev-vdW-DF2 are relaxed on their own lattices. The screened hybrid, whose exact exchange follows the sheet's screening, is a single point on HSE06's structure. X_Y is X on a site of Y, v a vacancy, ad an adatom and i an interstitial. The levels missed their lab check, by about 15% of the gap against 12 that were measured on substrates, and ordered those no better than chance. HSE06's type of doping was right in 24 of 26 cases. No formation energy was checked against a measurement."], "members": [{"member": "-2%", "note": "HSE06's gap is 2.50 eV.", "HSE06": 0.95, "screened hybrid": 0.93, "r²SCAN+rVV10": 0.96, "rev-vdW-DF2": 0.97}, {"member": "0%", "note": "HSE06's gap is 2.22 eV.", "HSE06": 1.1, "screened hybrid": 1.08, "r²SCAN+rVV10": 1.04, "rev-vdW-DF2": 1.06}, {"member": "+2%", "note": "HSE06's gap is 1.75 eV. The defect overlaps its images, so this value depends on the cell's size. In r²SCAN+rVV10 it moves by +0.13 eV from Γ to the zone's boundary.", "HSE06": 1.02, "screened hybrid": 1.01, "r²SCAN+rVV10": 0.89}, {"member": "+4%", "note": "No such level was found in or near the gap."}], "agreement": {"margin": 0.1, "all methods": {"on_each_member's_sign": {"agree": 3, "disagree": 0}, "on_each_pair's_order": {"agree": 0, "disagree": 0, "too_close_to_tell": 3}}, "screened hybrid against HSE06": {"on_each_member's_sign": {"agree": 3, "disagree": 0}, "on_each_pair's_order": {"agree": 1, "disagree": 0, "too_close_to_tell": 2}, "mean_difference": -0.0167, "mean_absolute_difference_as_percent_of_the_mean_size": 1.6, "mean_absolute_difference_in_changes_between_members_as_percent_of_their_mean_size": 6.7}, "r²SCAN+rVV10 against HSE06": {"on_each_member's_sign": {"agree": 3, "disagree": 0}, "on_each_pair's_order": {"agree": 0, "disagree": 0, "too_close_to_tell": 3}, "mean_difference": -0.06, "mean_absolute_difference_as_percent_of_the_mean_size": 6.5, "mean_absolute_difference_in_changes_between_members_as_percent_of_their_mean_size": 93.3}, "rev-vdW-DF2 against HSE06": {"on_each_member's_sign": {"agree": 2, "disagree": 0}, "on_each_pair's_order": {"agree": 0, "disagree": 0, "too_close_to_tell": 1}, "mean_difference": -0.01, "mean_absolute_difference_as_percent_of_the_mean_size": 2.9, "mean_absolute_difference_in_changes_between_members_as_percent_of_their_mean_size": 40.0}}}]}